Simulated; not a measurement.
{"title": "Cl* + H* → HCl(g), at two bonded surface atoms (Ge–Cl and Ge–H) on otherwise H-covered Si(110)", "sort": "recombinative desorption", "process": "epitaxy on Si from the vapour, or its doping, pretreatment or contamination", "equation": "Cl* + H* → HCl(g)", "surface": "H-covered Si(110): unreconstructed. Each dangling bond bears H, except at the reacting site. The site is two bonded surface atoms (Ge and Ge), of which the first bears Cl and the second H. In the equation, * marks a group on the surface.", "series": [{"series": "recombinative desorption, as the reaction changes (crystal: Si; face: (110); cover of the other sites: H; site: two bonded surface atoms; site's atoms: Ge and Ge)", "what_changes": "the reaction", "here": "Cl* + H* → HCl(g), at two bonded surface atoms (Ge–Cl and Ge–H)"}, {"series": "recombinative desorption, as the site's atoms change (reaction: Cl* + H* → HCl(g); crystal: Si; face: (110); cover of the other sites: H; site: two bonded surface atoms)", "what_changes": "the site's atoms", "here": "at two bonded surface atoms (Ge–Cl and Ge–H)"}, {"series": "recombinative desorption, as the face changes (reaction: Cl* + H* → HCl(g); crystal: Si; cover of the other sites: H; site's atoms: Ge and Ge)", "what_changes": "the face", "here": "(110), at two bonded surface atoms (Ge–Cl and Ge–H)"}, {"series": "recombinative desorption, as the site changes (reaction: Cl* + H* → HCl(g); crystal: Si; face: (110); cover of the other sites: H; site's atoms: Ge and Ge)", "what_changes": "the site", "here": "at two bonded surface atoms (Ge–Cl and Ge–H)"}], "method": {"slab": "The slab has 5 atomic layers, and was built at the bulk's r²SCAN+rVV10 lattice constants. Its lowest layer is held, as is the underside's ending of H. The top's reconstruction and cover were chosen, and weren't tested against others. For this record DFT relaxed all but the 24 held atoms of the slab's 84 (Ge₂Si₅₈H₂₃Cl), in a periodic cell of 11.53 by 10.87 Å at 90° (1.25 nm²) that is 25 Å high.", "dft": "Plane-wave PAW DFT in our DFT code, with a cutoff of 510 eV (around which the plane waves fade out), a 2×2 mesh of k-points shifted from Γ by 0.5 and 0.5 of a step, Gaussian smearing of 0.02 eV and a dipole correction. Each gas is one molecule in a box, at the same cutoff. Structures were converged on r²SCAN+rVV10's own forces, to 0.03 eV/Å unless a doubt says otherwise, by our optimiser, in which a learned potential only chooses the next point. Each energy is then a single point with a search for lower electronic states, magnetic ones included. The values in HSE06-D3(BJ), rev-vdW-DF2 and RPBE are such single points on r²SCAN+rVV10's structures, and not those methods' own minima or saddles. RPBE has no dispersion term, so can put a state that dispersion binds, as it does a large adsorbed molecule, far too high.", "search": "Paths were searched with the potential PET-MAD (PET-MAD-S 1.6, learned from r²SCAN without spin), with D3(BJ) added. From 3 choices of reacting atoms it relaxed 189 poses with the bonds half made, tried to climb from 3 of them to saddles, and drove the bonds from 20 other starts, and found 23 paths, repeats included. One of the lowest paths was then tried in DFT. Each saddle has a negative curvature in DFT, and was followed down on both sides. A lower path, or another reaction altogether, may exist.", "clusters": "A value “on a cluster” is the slab's in HSE06-D3(BJ), plus the named method's less HSE06-D3(BJ)'s on H13ClGe2Si4, which is cut from each structure around the reacting atoms, with H on its 10 cut bonds. A gas is its own cluster. Those runs are our DFT code's, all-electron and scalar-relativistic, with the functionals in x2c-TZVPPall with added diffuse functions, and with no counterpoise correction. CCSD(T) is on restricted Hartree–Fock orbitals, with a frozen core and frozen natural orbitals, in x2c-TZVPPall, and MP2 adds the step to x2c-QZVPPall with diffuse functions, without extrapolating. Whatever the cluster leaves out, such as most of a molecule's binding by dispersion, stays the hybrid's. As a test of the cut, the change from r²SCAN+rVV10 to HSE06-D3(BJ) in the barrier differs by 0.01 eV between cluster and slab, or 0% of that value.", "zero_point_terms": "They are harmonic, from the vibrations of 10 atoms at and around the reacting bonds, with all the others held. Each is for r²SCAN+rVV10's own states, and needn't suit a method whose value is between others."}, "known_errors": ["This sort of step missed our check against measurements. Against 6 measured barriers to the desorption of H₂ from Si, Ge and diamond, and of HCl and HBr from Ge, with zero-point terms added and the lowest of our mechanisms for each, r²SCAN+rVV10 was off by 0.33 eV on average (15% of their mean size), and too high in 4. On the same structures the error was 0.34 eV (15%) in HSE06-D3(BJ), 0.43 eV (19%) in rev-vdW-DF2, 0.49 eV (21%) in RPBE. Of 8 differences over 0.3 eV between those cases, r²SCAN+rVV10 had the right sign in 8, and was off by 0.63 eV (39%) on average. Most of the references rest on desorption peaks with an assumed prefactor, and are uncertain by about 15%. The largest misses, on diamond, are each for one mechanism. ", "In 94 random steps of this kind, a second search with two to four times the tries found a path more than 0.1 eV lower, or one with no barrier, in 6, where barriers averaged 1.0 eV. Six slower ones hadn't ended, and neither search can find a mechanism that wasn't among its routes.", "On our structures, mostly of non-metals, VASP's single points repeated 133 of r²SCAN+rVV10's barriers to 0.008 eV on average (1% of their mean size), and 159 reaction energies to 0.012 eV (1%). A finer k-mesh moved such values by under 0.01 eV on average (under 1%), and by 0.17 eV at most.", "Energies are electronic ones, extrapolated to no smearing, with no zero-point, thermal or entropy terms and no spin–orbit coupling. They hold for this slab and coverage, and the slab's size wasn't varied for this case."], "reacting_bonds": {"site_and_mechanism": "the two groups join and leave", "bonds_to_form": ["Cl84–H83"], "bonds_to_break": ["Ge2–H83"], "pairs_that_the_search_drew_together": ["Ge5–H83"], "bonds_free_to_break_or_stay": ["Ge5–Cl84"]}, "outcome": "One saddle was found on the path. The path's largest rise is from the surface before the step to the products apart.", "values": [{"quantity": "barrier", "definition": "The energy of the saddle less that of the surface before the step.", "eV": {"r²SCAN+rVV10": 2.04, "CCSD(T) on a cluster": 2.25, "HSE06-D3(BJ)": 2.07, "rev-vdW-DF2": 1.79, "RPBE": 1.76, "ωB97M-V on a cluster": 2.24}, "agreement": "The slab's 3 methods with dispersion span 0.28 eV, or 14% of r²SCAN+rVV10's value.", "zero_point_term_to_add_eV": {"r²SCAN+rVV10": -0.09}}, {"quantity": "reverse barrier", "definition": "The energy of the saddle less that of the path's end.", "eV": {"r²SCAN+rVV10": 0.12, "CCSD(T) on a cluster": 0.31, "HSE06-D3(BJ)": 0.2, "rev-vdW-DF2": 0.17, "RPBE": 0.21, "ωB97M-V on a cluster": 0.31}, "agreement": "The slab's 3 methods with dispersion span 0.08 eV, or 67% of r²SCAN+rVV10's value.", "zero_point_term_to_add_eV": {"r²SCAN+rVV10": -0.05}}, {"quantity": "largest rise", "definition": "Each method's own largest rise from one state to a later one, between the reactants and the products, among the states that it calculated. In r²SCAN+rVV10 it's from the surface before the step to the products apart.", "eV": {"r²SCAN+rVV10": 2.2, "CCSD(T) on a cluster": 2.25, "HSE06-D3(BJ)": 2.19, "rev-vdW-DF2": 1.87, "RPBE": 1.76, "ωB97M-V on a cluster": 2.26}, "agreement": "The slab's 3 methods with dispersion span 0.33 eV, or 15% of r²SCAN+rVV10's value.", "zero_point_term_to_add_eV": {"r²SCAN+rVV10": -0.07}}, {"quantity": "reaction energy", "definition": "The energy of the products apart less that of the surface before the step. It's negative where the step releases energy. The surface after is the lowest of 3 relaxed forms.", "eV": {"r²SCAN+rVV10": 2.2, "CCSD(T) on a cluster": 2.21, "HSE06-D3(BJ)": 2.19, "rev-vdW-DF2": 1.87, "RPBE": 1.44, "ωB97M-V on a cluster": 2.26}, "agreement": "The slab's 3 methods with dispersion agree on the sign, and span 0.33 eV, or 15% of r²SCAN+rVV10's value. RPBE, without dispersion, has the same sign as r²SCAN+rVV10.", "zero_point_term_to_add_eV": {"r²SCAN+rVV10": -0.07}}, {"quantity": "reaction energy before anything leaves", "definition": "The energy of the path's end less that of the surface before the step.", "eV": {"r²SCAN+rVV10": 1.92, "CCSD(T) on a cluster": 1.94, "HSE06-D3(BJ)": 1.87, "rev-vdW-DF2": 1.62, "RPBE": 1.55, "ωB97M-V on a cluster": 1.93}, "agreement": "The slab's 3 methods with dispersion agree on the sign, and span 0.30 eV, or 16% of r²SCAN+rVV10's value. RPBE, without dispersion, has the same sign as r²SCAN+rVV10.", "zero_point_term_to_add_eV": {"r²SCAN+rVV10": -0.04}}, {"quantity": "desorption energy of what leaves", "definition": "The energy of the products apart less that of the path's end. It includes the surface's relaxation afterwards, and no barrier to it was searched for.", "eV": {"r²SCAN+rVV10": 0.29, "CCSD(T) on a cluster": 0.27, "HSE06-D3(BJ)": 0.32, "rev-vdW-DF2": 0.25, "RPBE": -0.11, "ωB97M-V on a cluster": 0.33}, "agreement": "The slab's 3 methods with dispersion agree on the sign, and span 0.07 eV, or 24% of r²SCAN+rVV10's value. RPBE, without dispersion, has the opposite sign to r²SCAN+rVV10.", "zero_point_term_to_add_eV": {"r²SCAN+rVV10": -0.03}}], "rate_constants": {"about": "log₁₀ of rates in s⁻¹ over one saddle at one site, by harmonic transition-state theory. Each takes its method's energies, and r²SCAN+rVV10's quantum vibrations of the atoms that the zero-point terms cover, with those under 50 cm⁻¹ raised to that. The spread is that of the methods with dispersion. It isn't the whole error, since tunnelling, other paths, anharmonic motion and the other atoms' entropy are left out. None is given where a barrier is too low for the theory, or from a molecule that the method binds by under 3kT. They haven't been checked against measurements, and aren't rates of growth or etching.", "tables": [{"of": "From the surface before the step over the saddle. The products lie above this saddle, so the whole step can be far slower.", "rates": [{"celsius": 400, "log10_per_second": {"r²SCAN+rVV10": -1.5, "CCSD(T) on a cluster": -3.1, "HSE06-D3(BJ)": -1.7, "rev-vdW-DF2": 0.4, "RPBE": 0.6, "ωB97M-V on a cluster": -3.0}, "spread_in_decades": 3.5}, {"celsius": 600, "log10_per_second": {"r²SCAN+rVV10": 1.9, "CCSD(T) on a cluster": 0.7, "HSE06-D3(BJ)": 1.8, "rev-vdW-DF2": 3.4, "RPBE": 3.5, "ωB97M-V on a cluster": 0.7}, "spread_in_decades": 2.7}, {"celsius": 800, "log10_per_second": {"r²SCAN+rVV10": 4.1, "CCSD(T) on a cluster": 3.1, "HSE06-D3(BJ)": 3.9, "rev-vdW-DF2": 5.2, "RPBE": 5.4, "ωB97M-V on a cluster": 3.1}, "spread_in_decades": 2.1}, {"celsius": 1000, "log10_per_second": {"r²SCAN+rVV10": 5.6, "CCSD(T) on a cluster": 4.7, "HSE06-D3(BJ)": 5.4, "rev-vdW-DF2": 6.5, "RPBE": 6.6, "ωB97M-V on a cluster": 4.7}, "spread_in_decades": 1.8}]}, {"of": "Backwards from the path's end over the saddle. The molecule can desorb instead, so this doesn't rank gases by how readily they react.", "rates": [{"celsius": 400, "log10_per_second": {"r²SCAN+rVV10": 10.7, "CCSD(T) on a cluster": 9.3, "HSE06-D3(BJ)": 10.1, "rev-vdW-DF2": 10.3, "RPBE": null, "ωB97M-V on a cluster": 9.3}, "spread_in_decades": 1.4}, {"celsius": 600, "log10_per_second": {"r²SCAN+rVV10": 10.8, "CCSD(T) on a cluster": 9.7, "HSE06-D3(BJ)": 10.3, "rev-vdW-DF2": null, "RPBE": null, "ωB97M-V on a cluster": 9.7}}, {"celsius": 800, "log10_per_second": {"r²SCAN+rVV10": null, "CCSD(T) on a cluster": null, "HSE06-D3(BJ)": 10.4, "rev-vdW-DF2": null, "RPBE": null, "ωB97M-V on a cluster": 9.9}}]}]}, "states": {"about": "All of these are r²SCAN+rVV10's, unless a key names another method. An atom's number is its place in the cell, and a bonded neighbour is any atom within about 1.3 times the sum of the covalent radii, which at a saddle can be a mere contact. Energies count from the surface before the step, with any arriving gas far away. An imaginary wavenumber is from DFT's curvature along a direction that the optimiser's model gave, so its size is a lower limit. Stiff vibrations are the harmonic ones above 1300 cm⁻¹, of the atoms around the reacting bonds alone. Bader's charges are left out where their basins were doubtful, and on a slab with covalent bonds between like atoms, where their signs can mislead. Löwdin's are on another scale, and are too positive by the electrons that their orbitals miss, as their mean shows. A slab's gap and edges are those of the whole thin slab at its k-points, surface states and underside included, so they aren't the material's own. Those points omit Γ, so they can overstate even the slab's gap, and serve only to compare states. Where a molecule has no bound empty level, its LUMO is a state of its box. The dipole is the whole cell's, and is positive where its positive end is on top.", "in_order": [{"state": "the surface before the step", "is": "a minimum", "energy_eV": 0.0, "lengths_Å": {"Cl84–H83": 3.99, "Ge2–H83": 1.53, "Ge5–H83": 3.25, "Ge5–Cl84": 2.2}, "stiff_vibrations_per_cm": [2071, 2163, 2163], "bonded_neighbours_Å": {"Ge2": "H83 1.53, Si4 2.37, Si14 2.38, Ge5 2.41", "Ge5": "Cl84 2.20, Si3 2.37, Si17 2.39, Ge2 2.41", "H83": "Ge2 1.53", "Cl84": "Ge5 2.20"}, "loewdin_charges_e": {"Ge2": 0.04, "Ge5": 0.27, "H83": -0.01, "Cl84": -0.28, "mean of all atoms": 0.04}, "gap_eV": {"r²SCAN+rVV10": 2.05, "HSE06-D3(BJ)": 2.49}, "band_edges_from_the_vacuum_eV": {"r²SCAN+rVV10": {"highest_filled": -5.55, "lowest_empty": -3.5}, "HSE06-D3(BJ)": {"highest_filled": -5.79, "lowest_empty": -3.3}}, "dipole_e_Å": -0.19}, {"state": "the path's start", "is": "a minimum", "energy_eV": 0.0, "lengths_Å": {"Cl84–H83": 3.98, "Ge2–H83": 1.54, "Ge5–H83": 3.25, "Ge5–Cl84": 2.2}}, {"state": "the saddle", "is": "a saddle", "energy_eV": 2.04, "lengths_Å": {"Cl84–H83": 1.45, "Ge2–H83": 2.03, "Ge5–H83": 2.47, "Ge5–Cl84": 2.6}, "angles_deg": {"Ge2–H83–Cl84": 138, "Ge5–Cl84–H83": 69}, "imaginary_wavenumber_per_cm": 247, "stiff_vibrations_per_cm": [2136, 2159], "bonded_neighbours_Å": {"Ge2": "Si4 2.41, Si14 2.42, Ge5 2.43", "Ge5": "Si17 2.37, Si3 2.37, Ge2 2.43, Cl84 2.60", "H83": "Cl84 1.45", "Cl84": "H83 1.45, Ge5 2.60"}, "loewdin_charges_e": {"Ge2": -0.23, "Ge5": 0.22, "H83": 0.19, "Cl84": -0.13, "mean of all atoms": 0.04}, "gap_eV": {"r²SCAN+rVV10": 1.66, "HSE06-D3(BJ)": 2.09}, "dipole_e_Å": -0.07}, {"state": "the path's end", "is": "a minimum", "energy_eV": 1.92, "lengths_Å": {"Cl84–H83": 1.29, "Ge2–H83": 3.25, "Ge5–H83": 3.09, "Ge5–Cl84": 3.0}, "stiff_vibrations_per_cm": [2117, 2154, 2884], "bonded_neighbours_Å": {"Ge2": "Ge5 2.42, Si4 2.44, Si14 2.49", "Ge5": "Si3 2.38, Si17 2.38, Ge2 2.42", "H83": "Cl84 1.29", "Cl84": "H83 1.29"}, "loewdin_charges_e": {"Ge2": -0.2, "Ge5": 0.17, "H83": 0.28, "Cl84": -0.1, "mean of all atoms": 0.04}, "gap_eV": {"r²SCAN+rVV10": 1.38, "HSE06-D3(BJ)": 1.8}, "dipole_e_Å": 0.11}, {"state": "the surface after the step", "is": "a minimum", "stiff_vibrations_per_cm": [2131, 2158], "bonded_neighbours_Å": {"Ge2": "Ge5 2.40, Si4 2.44, Si14 2.51", "Ge5": "Si3 2.38, Si17 2.38, Ge2 2.40"}, "loewdin_charges_e": {"Ge2": -0.14, "Ge5": 0.16, "mean of all atoms": 0.04}, "gap_eV": {"r²SCAN+rVV10": 1.15, "HSE06-D3(BJ)": 1.57}, "band_edges_from_the_vacuum_eV": {"r²SCAN+rVV10": {"highest_filled": -5.23, "lowest_empty": -4.08}, "HSE06-D3(BJ)": {"highest_filled": -5.43, "lowest_empty": -3.86}}, "dipole_e_Å": -0.05}, {"state": "the leaving gas", "is": "a molecule of HCl", "lengths_Å": {"Cl84–H83": 1.28}, "stiff_vibrations_per_cm": [2972], "bonded_neighbours_Å": {"H83": "Cl84 1.28", "Cl84": "H83 1.28"}, "loewdin_charges_e": {"H83": 0.28, "Cl84": -0.19, "mean of all atoms": 0.05}, "homo_lumo_gap_eV": {"r²SCAN+rVV10": 7.77, "HSE06-D3(BJ)": 8.29}}]}, "structures": {"about": "Positions in Å of the reacting groups and the atoms that hold them, with the vacuum along +z. The slab is periodic in its plane, so two bonded atoms may be printed a cell apart. The minima and saddles are r²SCAN+rVV10's.", "the path's start": "Ge2 3.78 1.31 14.91; Si3 7.75 1.31 14.89; Si4 1.89 2.73 14.90; Ge5 5.79 2.65 14.85; Si14 3.84 -0.03 12.95; Si17 5.77 4.12 12.96; H83 3.82 0.43 16.17; Cl84 5.80 3.84 16.70", "the saddle": "Ge2 3.78 1.13 15.16; Si3 7.75 1.33 14.85; Si4 1.97 2.69 14.87; Ge5 5.70 2.49 14.57; Si14 3.83 -0.02 13.03; Si17 5.78 4.19 12.93; H83 4.68 1.98 16.77; Cl84 5.44 3.17 17.07", "the path's end": "Ge2 3.72 1.05 15.32; Si3 7.70 1.32 14.83; Si4 1.95 2.67 14.88; Ge5 5.59 2.38 14.56; Si14 3.87 0.05 13.05; Si17 5.74 4.12 12.94; H83 5.04 3.03 17.53; Cl84 5.94 3.86 17.15"}, "run_times": ["relaxations with the learned potential PET-MAD and D3(BJ) (84 atoms): 27 s on 8 vCPUs (AMD EPYC).", "search for the step's paths with the learned potential PET-MAD and D3(BJ) (84 atoms): 1,405 s on 16 vCPUs (AMD EPYC).", "r²SCAN+rVV10 relaxation in our DFT code, with the learned potential PET-MAD choosing the steps, 4 runs (82 to 84 atoms): 30 to 45 s each on 16 vCPUs (AMD EPYC).", "r²SCAN+rVV10 single point in our DFT code, with a search for lower electronic states, 8 runs (82 to 84 atoms): 45 to 124 s each on 16 vCPUs (AMD EPYC).", "r²SCAN+rVV10 search for saddles and their ends in our DFT code, with the learned potential PET-MAD choosing the steps (84 atoms): 496 s on 16 vCPUs (AMD EPYC).", "r²SCAN+rVV10 relaxation of a molecule in our DFT code, with the learned potential PET-MAD choosing the steps (2 atoms): 19 s on 8 vCPUs (AMD EPYC).", "r²SCAN+rVV10 single point of a molecule in our DFT code, with a search for lower electronic states (2 atoms): 13 s on 8 vCPUs (AMD EPYC).", "rev-vdW-DF2 single point of a molecule in our DFT code, with a search for lower electronic states (2 atoms): 12 s on 8 vCPUs (AMD EPYC).", "RPBE single point of a molecule in our DFT code, with a search for lower electronic states (2 atoms): 5 s on 8 vCPUs (AMD EPYC).", "HSE06-D3(BJ) single point of a molecule in our DFT code, with a search for lower electronic states (2 atoms): 13 s on 8 vCPUs (AMD EPYC).", "rev-vdW-DF2 single point in our DFT code, with a search for lower electronic states (84 atoms): 36 s on 16 vCPUs (AMD EPYC).", "RPBE single point in our DFT code, with a search for lower electronic states (84 atoms): 58 s on 16 vCPUs (Intel Xeon).", "HSE06-D3(BJ) single point in our DFT code, with a search for lower electronic states (84 atoms): 25 s on one H200.", "rev-vdW-DF2 single points on 3 structures in our DFT code, with a search for lower electronic states (84 atoms): 123 s on 16 vCPUs (AMD EPYC).", "RPBE single points on 3 structures in our DFT code, with a search for lower electronic states (84 atoms): 77 s on 16 vCPUs (AMD EPYC).", "HSE06-D3(BJ) single points on 3 structures in our DFT code, with a search for lower electronic states (84 atoms): 44 s on one H200.", "r²SCAN+rVV10 force constants by finite differences in our DFT code, 4 runs (82 to 84 atoms): 305 to 335 s each on 16 vCPUs (AMD EPYC).", "r²SCAN+rVV10 force constants by finite differences in our DFT code (2 atoms): 26 s on 8 vCPUs (AMD EPYC).", "single points of a molecule or a capped cluster in HSE06-D3(BJ), ωB97M-V, r²SCAN+rVV10, in a triple-zeta basis, in our DFT code, 5 runs (2 to 20 atoms): 5 to 27 s each on 8 vCPUs (AMD EPYC).", "CCSD(T) of a molecule or a capped cluster in a triple-zeta basis, with MP2 in a quadruple-zeta one, in our DFT code, 4 runs (18 to 20 atoms): 58 to 137 s each on 16 vCPUs (AMD EPYC).", "CCSD(T) of a molecule or a capped cluster in a triple-zeta basis, with MP2 in a quadruple-zeta one, in our DFT code (2 atoms): 6 s on 8 vCPUs (AMD EPYC)."]}